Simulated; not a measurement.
{"formula": "BaAlGe", "space_group": "P-6m2", "property": "orbital make-up of the electronic states", "method": {"name": "r²SCAN, with Löwdin's projections of the states", "program": "our DFT code", "known_error": "In our tests on 61 crystals, our DFT code and VASP agreed within 0.05 eV on a centre and 1 point on a share nine times in ten, but another choice of orbitals often changes a share by 10 to 60% of itself, and typically moves a centre by 0.1 eV, or by 0.3 for an early metal's d and 0.7 for a metal's p."}, "notes": ["Our DFT code projects the states on free atoms' orbitals, made orthogonal by Löwdin's method, and our own script averages over energy, so counts and shares are approximate.", "A shell's centre is the mean energy of the middle 80% of its filled states, over all its element's atoms, and its marks are the means around their 10% and 90% points. Its count includes its share of the bonds, so a formally empty shell has one too.", "Energies are from the Fermi level, and states are counted down to −17 eV. A shell may have gaps between its marks, so its centre is a mean and needn't be a level. Weight in a distant band can pull a mark far out, and the centre too.", "Densities of states are of both spins, and are converged to about 5%, except beside narrow peaks and in dips. Those at the Fermi level are averaged over about 0.1 eV, so beside a steep edge they take in its tail.", "The rest of the states lies in shells that aren't named, such as most elements' outer s, or in no orbital, as between the atoms. Most metals' empty p shells aren't projected on, so their neighbours' counts and shares take in part of that weight.", "The empty d shell of Ba is projected on for the shares, and not for the counts.", "The d shell of Ba is wide enough to take in part of the neighbours' states, so its weight at the Fermi level can be too high.", "These states are calculated without spin–orbit coupling, which would split Ba 5p."], "structure": {"cell": {"a": 4.352, "c": 5.207}, "sites": [["Ba", "1a", 0, 0, 0], ["Al", "1d", "1/3", "2/3", 0.5], ["Ge", "1f", "2/3", "1/3", 0.5]], "relaxed_in": "r²SCAN", "starting_structure": "a calculated one from the Materials Project"}, "values": {"filled_shells": {"Ba 5p": {"electrons_per_atom": 6.0, "centre_eV": -13.84, "lower_mark_eV": -14.1, "upper_mark_eV": -13.3}, "Al 3p": {"electrons_per_atom": 2.5, "centre_eV": -3.08, "lower_mark_eV": -9.8, "upper_mark_eV": -0.3}, "Ge 4s": {"electrons_per_atom": 1.3, "centre_eV": -9.08, "lower_mark_eV": -9.8, "upper_mark_eV": -6.0}, "Ge 4p": {"electrons_per_atom": 3.5, "centre_eV": -2.73, "lower_mark_eV": -5.7, "upper_mark_eV": -1.3}}, "states_at_the_fermi_level_per_eV_per_atom": 0.46, "mean_states_per_eV_per_atom_in_ranges_from_the_fermi_level": {"−1.5 to 0 eV": 0.31, "−0.3 to 0 eV": 0.52, "0 to 0.3 eV": 0.47, "0 to 1.5 eV": 0.46}, "shares_at_the_fermi_level_percent": {"Ba 5d": 55, "Al 3p": 24, "Ge 4p": 12, "Ge 4s": 1, "the rest": 7}, "states_at_the_fermi_level_per_eV_per_atom_of_its_element": {"Ba 5d": 0.76, "Al 3p": 0.32, "Ge 4s": 0.019, "Ge 4p": 0.17}}, "ground_state": {"method": "r²SCAN", "program": "our DFT code", "energy_above_hull_meV_per_atom": 0, "magnetic_order": "none"}, "notes_on_the_results": {"notes": ["Within 1.5 eV of the Fermi level the density of states, per eV and atom and averaged over about 0.1 eV, is highest (0.72) at the lower end of that range. Unaveraged, it is under 0.002, as in a gap or a very light band, from about −1.08 to −0.73 eV."]}, "run_times": {"this_property": ["Our DFT code, r²SCAN single point with density of states, 2 runs (3 atoms, 700 k-points, 3,757-point k-mesh for the density of states): 11 to 23 s each on 4 vCPUs.", "Of these, the runs added for the analysis of the shells used 44 vCPU-seconds.", "Of these, the runs added for the analysis of the Fermi level used 92 vCPU-seconds."]}}